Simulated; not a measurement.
{"formula": "La3Y3Si4", "space_group": "Amm2", "property": "electric field gradients and quadrupole couplings", "method": {"name": "r²SCAN", "program": "dft", "known_error": "These runs use the DFT code's usual PAW data, as the ground state did."}, "notes": ["The gradients are for atoms at rest. Vzz is the tensor's principal value of largest size. A coupling is the size of eQVzz/h, for the isotope's tabulated quadrupole moment Q (Stone, IAEA, INDC(NDS)-0833, 2021). A site's number counts its element's sites in the structure's order.", "The gradients are those of the magnetic state, whose order, uneven filling of the orbitals or slight distortion can give a site a gradient or an asymmetry that the structure's symmetry forbids. Where it makes a site's atoms differ, the largest is given. An NQR line leaves out the hyperfine field of that order, which would split it."], "caution": "Some of these results are doubtful; see the notes after them.", "values": {"sites": {"La1": {"Vzz_1e21_V_per_m2": 16.1, "asymmetry": 0.62, "Vzz_axis": "along b", "isotope": "139La", "quadrupole_coupling_size_MHz": 80.4, "highest_NQR_line_MHz": 16.5}, "La2": {"Vzz_1e21_V_per_m2": -15.4, "asymmetry": 0.87, "Vzz_axis": "at 41° to its shortest bond (to Si)", "isotope": "139La", "quadrupole_coupling_size_MHz": 76.5, "highest_NQR_line_MHz": 15.1}, "Y1": {"Vzz_1e21_V_per_m2": 3.92, "asymmetry": 0.23}, "Y2": {"Vzz_1e21_V_per_m2": 3.19, "asymmetry": 0.4}, "Si1": {"Vzz_1e21_V_per_m2": 2.56, "asymmetry": 0.36}, "Si2": {"Vzz_1e21_V_per_m2": 2.51, "asymmetry": 0.48}, "Si3": {"Vzz_1e21_V_per_m2": 2.28, "asymmetry": 0.44}}}, "structure": {"cell": {"a": 4.258, "b": 10.642, "c": 11.318}, "sites": [["La", "2a", 0, 0, 0], ["La", "4e", 0.5, 0.2288, 0.0813], ["Y", "2a", 0, 0, 0.6517], ["Y", "4d", 0, 0.1756, 0.3401], ["Si", "2b", 0.5, 0, 0.2433], ["Si", "2b", 0.5, 0, 0.4581], ["Si", "4e", 0.5, 0.1136, 0.818]], "relaxed_in": "r²SCAN", "starting_structure": "a calculated one from the Alexandria database"}, "ground_state": {"method": "r²SCAN", "program": "dft", "energy_above_hull_meV_per_atom": 94, "magnetic_order": "ferromagnetic", "kind_of_order_is_decided_in_this_method": false}, "notes_on_the_results": {"notes": ["At Y1, Y2, Si1, Si2 and Si3, a coarser mesh of k-points may change the gradient by up to a quarter, or by 0.04 × 10²¹ V/m² where it is small.", "Where the asymmetry is near 1, Vzz's sign and axis say little.", "The remaining notes are on the crystal's structure and ground state.", "The magnetic order is undecided, since the lowest states are too close to rank with confidence. DFT often gives a metal weak moments that the real one lacks, so this one's may not be real."]}, "run_times": {"this_property": ["r²SCAN single point with electric field gradients (10 atoms, 1,536 k-points, spin-polarised): 6.2 min on 16 vCPUs (Intel Xeon).", "r²SCAN single point with electric field gradients on a coarser k-mesh as a check (10 atoms, 704 k-points, spin-polarised): 16 min on 4 vCPUs (Intel Xeon).", "Together these used 2.7 vCPU-hours."]}}